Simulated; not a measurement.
{"formula": "La2AgSn3", "space_group": "Fmmm", "property": "relaxed structure and formation energy", "method": {"name": "r²SCAN", "program": "dft", "known_error": "On alloys and other crystals with few anions or none in our tests, it missed measured formation enthalpies by 0.05 eV per atom and volumes by 1.5% on average. Its competing phases and elements may have used any of our builds. Put on one zero, their energies agreed within 0.13 meV per atom in nine of ten, but about one magnetic run in fifty ended in another state."}, "notes": ["The values with spin–orbit coupling rest on a further run, with no atom moved. All the others leave it out.", "The hull is built from a list of measured and predicted phases of these elements, in the same method. Most of those were relaxed by a learned potential and then loosely by DFT, which in a few left the potential's cell as it was.", "In our tests the cohesive energies of 22 transition metals missed by 0.4 eV per atom on average, and a compound carries its elements' errors in proportion.", "The states at the Fermi level are averaged over about 0.1 eV.", "A label such as La1 counts that element's sites, in the structure's order.", "The formation energy is relative to double hcp La, fcc Ag and grey Sn.", "Our list of phases has no other structure of this formula, so none was compared.", "r²SCAN puts grey tin, the reference for Sn, about 0.1 eV per atom too far below white tin, the metal (against the real difference in Mehl et al., arXiv:2010.07168). So a metal's formation energy can be about 0.1 eV too high for each Sn atom, as our fit to measured intermetallics also finds, with a wide scatter. That changes its energy above the hull only where elemental Sn is a competing phase."], "values": {"formation_energy_eV_per_atom": -0.68, "energy_above_hull_meV_per_atom": 57, "cohesive_energy_eV_per_atom": 4.1, "band_gap_eV": 0.0, "states_at_fermi_level_per_eV_per_atom": 0.35, "unenhanced_sommerfeld_coefficient_mJ_per_K2_per_mol_of_atoms": 0.83, "density_g_per_cm3": 7.2, "volume_Å3_per_atom": 28.51, "magnetic_order": "none", "formation_energy_with_spin_orbit_eV_per_atom": -0.683, "band_gap_with_spin_orbit_eV": 0.0, "states_at_fermi_level_with_spin_orbit_per_eV_per_atom": 0.35, "dimensions_of_bonding": 3, "is_polar": false, "nearest_neighbours_Å": {"Ag–Sn": 2.64, "La–Sn": 3.48}, "neighbours": {"La1": "8 Sn (4 at 3.48 and 4 at 3.50 Å) and 4 Ag at 3.51 Å", "La2": "10 Sn (2 at 3.50, 4 at 3.51 and 4 at 3.55 Å) and 2 Ag at 3.56 Å", "Ag": "3 Sn (2 at 2.64 and 1 at 2.66 Å) and 6 La (4 at 3.51 and 2 at 3.56 Å)", "Sn1": "1 Ag at 2.66 Å, 2 Sn at 2.83 Å and 6 La at 3.50 Å", "Sn2": "1 Ag at 2.64 Å, 2 Sn at 2.79 and 2.83 Å and 6 La (2 at 3.48, 2 at 3.51 and 2 at 3.55 Å)"}, "lowest_mixture_of_other_formulas": [{"formula": "La3Ag4Sn4", "space_group": "Immm", "share_of_atoms": 0.458, "formation_energy_eV_per_atom": -0.645, "structure_is_from": "the Materials Project"}, {"formula": "La3Sn5", "space_group": "Fdd2", "share_of_atoms": 0.333, "formation_energy_eV_per_atom": -0.801, "structure_is_by_analogy": true}, {"formula": "La2Sn3", "space_group": "P-1", "share_of_atoms": 0.208, "formation_energy_eV_per_atom": -0.837, "structure_is_from": "the Materials Project"}], "energy_above_that_mixture_meV_per_atom": 57}, "structure": {"cell": {"a": 9.489, "b": 8.828, "c": 16.34}, "sites": [["La", "8f", 0.25, 0.25, 0.25], ["La", "8h", 0, 0.2421, 0], ["Ag", "8i", 0, 0, 0.3326], ["Sn", "8i", 0, 0, 0.1698], ["Sn", "16n", 0.2604, 0, 0.0855]], "relaxed_in": "r²SCAN", "before_relaxation": {"source": "a guess, made by putting other elements into a known structure and scaling its cell", "space_group": "Fmmm", "cell": {"a": 9.138, "b": 9.526, "c": 15.752}, "sites": [["La", "8f", 0.25, 0.25, 0.25], ["La", "8h", 0, 0.2426, 0], ["Ag", "8i", 0, 0, 0.3346], ["Sn", "8i", 0, 0, 0.1632], ["Sn", "16n", 0.2442, 0, 0.0815]]}}, "notes_on_the_results": {"notes": ["DFT reaches this structure both by itself and after a learned potential has taken the relaxation's first steps. No distortion of lower symmetry was looked for, except any that an order of spins or orbitals brings, so the crystal may be unstable against one.", "No lower state came from starting with parallel or opposed spins."]}, "run_times": {"relaxation_and_ground_state": ["The learned potential PET-MAD, first guess at the structure, which DFT may not use (12 atoms): 14 s on 4 vCPUs (Intel Xeon).", "r²SCAN single point, 4 runs (12 atoms): from 16 s (135 k-points, light settings) to 36 s (32 k-points, spin-polarised) on 4 vCPUs (AMD EPYC), summing to 99 s.", "r²SCAN single point, 9 runs: from 10 s (12 atoms, 135 k-points, spin-polarised, light settings) to 35 s (24 atoms, 64 k-points, spin-polarised, light settings) on 16 vCPUs (AMD EPYC), summing to 2.5 min.", "r²SCAN relaxation, 2 runs (12 atoms): 15 s (128 k-points, 5 steps) and 17 s (256 k-points, 4 steps) on 16 vCPUs (AMD EPYC).", "r²SCAN relaxation, 2 runs (12 atoms, 45 k-points): 19 s (4 steps) and 27 s (6 steps) on 4 vCPUs (AMD EPYC).", "r²SCAN single point with band energies (12 atoms, 147 k-points, bands at 110 k-points): 15 s on 16 vCPUs (AMD EPYC).", "r²SCAN single point with density of states (12 atoms, 63 k-points, 504-point k-mesh for the density of states): 17 s on 16 vCPUs (AMD EPYC).", "r²SCAN+SOC single point with density of states (12 atoms, 63 k-points, 504-point k-mesh for the density of states): 44 s on 16 vCPUs (AMD EPYC).", "Together these used 80 vCPU-minutes."]}}